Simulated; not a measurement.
{"formula": "Sr2InPbP", "space_group": "P2_1/m", "property": "optical response and colour of a metal", "method": {"name": "r²SCAN+rVV10", "program": "dft", "known_error": "In our tests on 21 metals, its reflectance near 633 nm missed the measured one by 4 percentage points in the median, but by 19 to 28 in copper, TiN and AuAl₂, and in an earlier test by 38 in VN."}, "notes": ["The spectrum is that of independent particles, without local fields or spin–orbit coupling. The free electrons' damping isn't calculated, but taken as 0.1 eV. The transitions between bands are smeared by 0.1 eV, and their lifetimes, which would smooth peaks and dips, are left out.", "A reflectance is a flat surface's at normal incidence, and the colour is that of its mirror reflection in daylight. They and ε are means over polarisations. The film is free-standing and has that mean ε, and the sunlight is AM1.5G. The sphere is far smaller than the wavelength, and a value for a range is a mean over photon energy."], "caution": "The crystal's structure or ground state is in some doubt; see the notes after the results.", "values": {"unscreened_plasma_energy_of_free_electrons_eV": null, "polarisation_of_plasmon_and_onset": "none, as they are those of the mean ε", "lowest_plasmon_eV": null, "interband_onset_eV": 0.74, "reflectance_percent": {"450 nm": 41, "550 nm": 46, "633 nm": 47, "650 nm": 47}, "permittivity_at_633_nm": {"ε1": 7.8, "ε2": 16}, "interband_ε2": {"0.5 eV": 0.14, "0.75 eV": 1.1, "1 eV": 12, "1.25 eV": 16, "1.5 eV": 15, "2 eV": 16, "3 eV": 9.5, "5 eV": 5.5}, "colour_CIELAB": {"L*": 74, "a*": -3, "b*": 5, "C*": 6}, "sunlight_absorbed_by_an_opaque_piece_percent": 56, "daylight_through_a_10_nm_film_percent": 30, "width_of_hyperbolic_range_eV": 0.0, "absorption_of_a_small_sphere_in_water_um2_per_um3": {"400 to 700 nm": 17, "700 to 1350 nm": 3.2}, "mean_interband_ε2_from_800_to_2500_nm": 9.2}, "structure": {"cell": {"a": 7.858, "b": 4.608, "c": 9.348, "beta": 105.78}, "sites": [["Sr", "2e", 0.1694, 0.25, 0.3891], ["Sr", "2e", 0.2278, 0.25, 0.9781], ["In", "2e", 0.518, 0.25, 0.7191], ["Pb", "2e", 0.7024, 0.25, 0.3039], ["P", "2e", 0.8442, 0.25, 0.8257]], "relaxed_in": "r²SCAN+rVV10", "starting_structure": "a calculated one from the Alexandria database"}, "ground_state": {"method": "r²SCAN+rVV10", "program": "dft", "energy_above_hull_meV_per_atom": 52, "magnetic_order": "none"}, "notes_on_the_results": {"notes": ["In this method it is a semimetal, whose few free carriers depend on how the Fermi level is smeared. Their plasma energy comes out about 0.6 eV (0.9 along b, 0.4 at 51° from a and 0.3 at 36° from c), which is too rough to count as a value, and the plasmon gets none either.", "Up to 8 eV, the mean ε₂ of the transitions between bands has local peaks of 16 at 1.9 eV and 11 at 3.8 eV. It first reaches 1 at 0.74 eV.", "At 633 nm, depending on the polarisation, the reflectance runs from 42 to 51%, a contrast of 9 points.", "The absorption of a small sphere of it in water has no strong, clear peak between 0.5 and 5 eV, but rises to 75 μm² per μm³ by 5 eV. The sphere's plasmon needs ε₁ near −3.5 and a small ε₂.", "From 3.64 eV to 5.85 eV, ε₁ is negative for one polarisation and positive for another, and that is the widest of several such stretches. But to count as hyperbolic it has to be larger in size than ε₂ in both, and no such range is 0.05 eV wide. Within that stretch it comes nearest at 5.40 eV, where ε is −3.7 + 4.5i perpendicular to the bc plane and 2.7 + 5.8i along c.", "The remaining notes are on the crystal's structure and ground state.", "The ground state's bands, in r²SCAN+rVV10, touch or overlap only slightly, and that functional can close a real gap."]}, "run_times": {"this_property": ["r²SCAN+rVV10 single point with independent-particle optics (10 atoms, 200 k-points, 100-point k-mesh for the optics, 159 bands, k·p interpolation between the k-points): 47 s on 16 vCPUs (Intel Xeon)."]}}